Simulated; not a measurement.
{"formula": "Ca6HfO8", "space_group": "Fm-3m", "property": "point defect", "of": {"defect": "Pm on Ca's site"}, "method": {"name": "r²SCAN supercell at one k-point, searched from several starting structures in PBEsol, relaxed in VASP, given its energies by single points in our DFT code, corrected for its size, and set against HSE06's band edges, with the 4f electrons of Pm held in the core, as many as Pm³⁺ has", "program": "VASP 6.6.1 for the supercells' structures, with our DFT code for their energies, our DFT code for the band edges and the permittivity, and pydefect 0.10.1 for the correction", "known_error": "This sort of defect wasn't checked systematically, but donors' levels deeper than 0.1 eV were 0.4 eV from measured ones on average, and anion vacancies' 0.6 eV; any level at which the 4f shell of Pm gains or loses an electron is missing, and so is any charge that needs one; formation energies were 0.5 eV off for Schottky and Frenkel pairs, nearly all in halides, and a like calculation of neutral oxygen vacancies was 0.8 eV off. All those tests but the oxygen vacancies' had VASP's energies for the supercells, and not our DFT code's. The cells weren't relaxed again in our DFT code, which would usually change the energies only slightly."}, "notes": ["The 4f electrons of Pm are held in the core, so any band edge, level or trapping that they would bring is left out.", "The remaining notes are on the crystal's structure and ground state.", "The gap in r²SCAN is typically 20 to 30% too narrow, by our tests."], "caution": "Some of these results are doubtful; see the notes after them.", "values": {"host_band_gap_eV": 5.85, "stable_charges": [1, 0], "further_charges_may_be_stable": true, "transition_levels": [{"charges": "+1/0", "above_valence_band_eV": null, "below_conduction_band_eV": null}], "formation_energy_with_fermi_level_at_valence_band_top_eV": {"+1": -3.99, "0": null, "-1": 6.88, "-2": 12.73}, "formation_energy_with_fermi_level_in_mid_gap_eV": -1.07, "growth_for_these_energies": {"favours_the_defect": "most", "chemical_potentials_from_elements_at_0_K_eV": {"Pm": -0.33, "Ca": -0.53}, "in_equilibrium_with": ["the phases into which the crystal would decompose, in its place", "solid CaO from the Materials Project", "solid CaHfO₃ from the Materials Project", "solid Hf₆O (structure by analogy)", "solid Pm₂O₃ from the Materials Project"]}, "unpaired_electrons_outside_4f_shells": {"+1": 0, "0": 1}}, "structure": {"cell": {"a": 9.529}, "sites": [["Ca", "24d", 0, 0.25, 0.25], ["Hf", "4a", 0, 0, 0], ["O", "8c", 0.25, 0.25, 0.25], ["O", "24e", 0.2202, 0, 0]], "relaxed_in": "r²SCAN", "starting_structure": "a calculated one from the Materials Project"}, "ground_state": {"method": "r²SCAN", "program": "our DFT code", "energy_above_hull_meV_per_atom": 12, "magnetic_order": "none"}, "notes_on_the_results": {"notes": ["Charges from +1 to −3 were calculated, in a supercell of 60 atoms whose images lie 9.5 Å apart. There, at one mean-value k-point, away from Γ, VASP relaxed 20 defect structures with PBEsol, and then, with r²SCAN, the best at each charge that the defect held. A relaxation stops, often at its first step in the second functional, once it is predicted to gain under 4 meV more in the first or 8 meV in the second, and that gain is counted. One that runs out of steps may have up to 50 meV left. The size correction (after Kumagai and Oba) uses a static permittivity of 12.4.", "Aligned by the mean electrostatic potential, HSE06's valence-band top lies 0.72 eV below r²SCAN's, and its conduction-band bottom 0.39 eV above r²SCAN's, whose gap is 4.73 eV with the supercell's settings. These values leave out spin–orbit coupling, which narrows the ground state's gap by 0.04 eV. Unless it is said below, a deep level stays put while those edges move, so its depth changes by that edge's shift.", "The formation energies and levels are from single points in our DFT code with r²SCAN, at the same k-point, on the structures that VASP relaxed: the perfect cell's and the defect's at charges of +1, 0, −1, −2 and −3, and also as the trapped electron distorts it. The elements' energies are our DFT code's too, as the chemical potentials are. The structures, the spins, the orbitals that decide which states count and the relaxation that follows a capture are VASP's. So are r²SCAN's own gap and band edges above. Our DFT code holds the 4f electrons of Pm in the core too, with an f projector that was set by agreement with VASP.", "It isn't known whether the defect can turn negative.", "At a charge of +1, it has 6 O at 2.37 Å, where Ca had 6 O at 2.39 Å. At a charge of 0 the defect has the localised electron. 51% of its orbital is on one Pm. The Pm's 6 bonds to O, of 2.37 Å, lengthen by between 0.02 and 0.08 Å.", "These energies put the crystal 12 meV per atom above its competing phases of other formulas, which is within the functional's error, so it is taken as level with them, which narrows the chemical potentials' range or fixes them.", "The following capture's numbers are only for information, and aren't settled, since the energy of one of its two charges isn't. At a charge of 0 the defect can capture a hole from the valence-band top, which frees 4.99 eV. The atoms then move, by 0.9 amu^½ Å in mass-weighted distance, and give 0.67 eV to phonons, so the emission peaks at 4.32 eV. Of that relaxation, 0.40 eV is the correction for the cell's size, mostly for the ions' polarisation beyond it. The motion and its forces are only those within the cell. By the forces that set off that motion, the phonons' mean energy is 61 meV, and so the Huang–Rhys factor is 11. That makes the band 0.48 eV wide at half its height in the cold, and 0.52 eV at 300 K. The two states' parabolas cross 7.0 eV up, which is the classical barrier to capture without light. Any error in HSE06's gap passes into these energies.", "At a charge of 0 the electron is loosely trapped. In our tests such ones came out up to 1.1 eV deeper than in HSE06, so that charge's energy and levels aren't settled.", "These numbers aren't settled, and are only for information. With the Fermi level at the valence-band top, the formation energy came out at 1.00 eV at a charge of 0. A localised carrier's energy is from an orbital of the distorted cell without it, and moves with its band edge from r²SCAN to HSE06. Counted from the valence-band top, the runs put the level (+1/0) at 4.99 eV.", "O₂ is taken as no richer than at 1000 K and 1 bar, and all else is at 0 K. With the Fermi level less than 3.99 eV above the valence-band top its energy is below zero, so it would form until it had pushed the Fermi level back.", "Only the nearest neighbours are listed, so longer bonds may be left out. HSE06 often makes so wide a gap too narrow, by a few tenths of an eV or, in the widest, by over 2 eV, so levels may lie further from one edge or both than is given, and one just inside the true gap may be missed. The edges' error also passes into the formation energies of charged states, and of those with a shallow or localised carrier."]}, "run_times": {"this_property": ["Our DFT code, r²SCAN single point, 2 runs: 7 s (15 atoms, 4×4×4 k-mesh) and 16 s (60 atoms, 1 k-point) on 4 vCPUs.", "Our DFT code, r²SCAN single point, 6 runs (60 atoms, 1 k-point): from 6 s (charged cell) to 13 s (spin-polarised, charged cell) on 16 vCPUs (Intel Xeon), summing to 62 s.", "Our DFT code, HSE06 single point (15 atoms, 3×3×3 k-mesh): 24 s on 16 vCPUs (AMD EPYC).", "Our DFT code, r²SCAN single point with band energies, 2 runs (15 atoms, 5×5×5 k-mesh): 7 s (bands at 4 k-points) and 26 s (bands at 14 k-points) on 4 vCPUs.", "Our DFT code, r²SCAN DFPT Γ-point phonons, permittivity and Born charges with their ground state (15 atoms, 4×4×4 k-mesh, further k-points of its own for the field's response): 23 s on 16 vCPUs (AMD EPYC).", "pydefect, finite-size charge corrections, 29 runs: 2 to 7 s each on 4 vCPUs (AMD EPYC), summing to 87 s.", "Its runs, timed or not, include those on the perfect crystal, and any on an element, but not those behind its hull of competing phases."]}}